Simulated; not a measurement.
{"formula": "AlCrO4", "space_group": "Cmmm", "property": "Bader charges", "method": {"name": "r²SCAN+U (U = 1 eV on Cr), with Bader's analysis of the density", "program": "our DFT code", "known_error": "In our tests on over 100 crystals, our DFT code's and VASP's mean charges of an element differed by 0.01 e in the median, and by about 0.3 e at most, in perchlorates, where our DFT code's match a calculation with all the electrons."}, "notes": ["Sites are numbered by element in the order of the structure's list, and are given only where an element's atoms differ by 0.05 e or more.", "A Bader charge is not an oxidation state: in a salt it's usually smaller, and in an alloy it also counts how the atoms share the space.", "Our own script averages the atoms' charges, and gives any maximum of the density on a bond between two like atoms of a non-metal or metalloid to those atoms.", "Electrons between the atoms, as in an electride, count as an atom's unless the density has a maximum there.", "The remaining notes are on the crystal's structure and ground state.", "r²SCAN+U can choose the wrong magnetic order, or give one to a crystal that really has none."], "caution": "The crystal's structure or ground state is in some doubt; see the notes after the results.", "structure": {"cell": {"a": 6.098, "b": 6.255, "c": 2.857}, "sites": [["Al", "2a", 0, 0, 0], ["Cr", "2c", 0.5, 0, 0.5], ["O", "4h", 0.2024, 0, 0.5], ["O", "4i", 0, 0.3034, 0]], "relaxed_in": "r²SCAN+U (U = 1 eV on Cr)", "starting_structure": "a calculated one from the Alexandria database"}, "values": {"mean_charges_e": {"Al": 2.59, "Cr": 2.23, "O": -1.21}, "charges_of_unlike_sites_e": {"O1": -1.28, "O2": -1.13}, "mean_basin_volumes_Å3": {"Al": 3.2, "Cr": 6.3, "O": 11.3}}, "ground_state": {"method": "r²SCAN+U", "program": "our DFT code", "energy_above_hull_meV_per_atom": 105, "magnetic_order": "ferromagnetic"}, "notes_on_the_results": {"notes": ["The remaining notes are on the crystal's structure and ground state.", "The crystal comes out as a metal with its U, which suits insulators: a U favours moments, and an order of charges or orbitals that would open a gap can be missed."]}, "run_times": {"this_property": ["Our DFT code, r²SCAN+U single point with Bader charges (6 atoms, 1,584 k-points, spin-polarised): 46 s on 4 vCPUs (AMD EPYC)."]}}